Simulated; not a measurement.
{"formula": "C28H34N4O2", "space_group": "P-1", "property": "band gap", "method": {"name": "HSE06, without phonons or spin–orbit coupling, but for the values that name the coupling", "program": "dft", "known_error": ""}, "notes": ["Coordinates of k are in the reciprocal axes of the conventional cell."], "structure": {"cell": {"a": 5.09, "b": 10.008, "c": 11.589, "alpha": 100.52, "beta": 94.45, "gamma": 104.02}, "sites": [["C", "2i", 0.0037, 0.3832, 0.0498], ["C", "2i", 0.0241, 0.2617, 0.1043], ["C", "2i", 0.0793, 0.0348, 0.8515], ["C", "2i", 0.1063, 0.149, 0.7975], ["C", "2i", 0.1421, 0.214, 0.4522], ["C", "2i", 0.1505, 0.3862, 0.7014], ["C", "2i", 0.2263, 0.6169, 0.0245], ["C", "2i", 0.2287, 0.5007, 0.0736], ["C", "2i", 0.2379, 0.9406, 0.8259], ["C", "2i", 0.2201, 0.5233, 0.6583], ["C", "2i", 0.2926, 0.1746, 0.7155], ["C", "2i", 0.3902, 0.2833, 0.5448], ["C", "2i", 0.4236, 0.9638, 0.7447], ["C", "2i", 0.4499, 0.0774, 0.6899], ["H", "2i", -0.0209, 0.2667, 0.4659], ["H", "2i", -0.0259, 0.2171, 0.8185], ["H", "2i", 0.0669, 0.6679, 0.3274], ["H", "2i", 0.0599, 0.1033, 0.4551], ["H", "2i", 0.0711, 0.9821, 0.0881], ["H", "2i", 0.0885, 0.5879, 0.6938], ["H", "2i", 0.1935, 0.2188, 0.3631], ["H", "2i", 0.1723, 0.4109, 0.798], ["H", "2i", 0.1848, 0.5069, 0.5621], ["H", "2i", 0.3877, 0.7881, 0.8871], ["H", "2i", 0.402, 0.7078, 0.0462], ["H", "2i", 0.4042, 0.5, 0.1321], ["H", "2i", 0.4007, 0.9091, 0.3715], ["H", "2i", 0.4319, 0.5829, 0.6888], ["H", "2i", 0.4853, 0.3893, 0.5335], ["H", "2i", 0.4492, 0.1078, 0.2746], ["H", "2i", 0.4549, 0.7746, 0.4673], ["O", "2i", 0.2488, 0.2425, 0.1336], ["N", "2i", 0.216, 0.8227, 0.8791], ["N", "2i", 0.3264, 0.294, 0.6664]], "relaxed_in": "r²SCAN+rVV10", "starting_structure": "a measured one from the Crystallography Open Database"}, "values": {"band_gap_eV": 2.56, "gap_type": "indirect", "valence_top_at": "zone-boundary point k = (0, 0, 0.5)", "conduction_bottom_at": "zone-boundary point k = (−0.5, 0.5, 0.5)", "least_direct_gap_eV": 2.67, "least_direct_gap_at": "zone-boundary point k = (0.5, −0.5, 0)", "band_gap_with_spin_orbit_eV": 2.56}, "ground_state": {"method": "r²SCAN+rVV10", "program": "dft", "energy_above_hull_meV_per_atom": 137, "band_gap_eV": 1.87, "magnetic_order": "none"}, "notes_on_the_results": {"notes": ["Spin–orbit coupling doesn't change the gap in r²SCAN on this structure, and so is taken not to change HSE06's."]}, "run_times": {"this_property": ["HSE06 single point with band energies (68 atoms, 20 k-points, bands at 6 k-points): 40 s on 32 vCPUs (Intel Xeon).", "r²SCAN single point, 2 runs (68 atoms): 6 s (20 k-points) and 19 s (84 k-points) on 16 vCPUs (AMD EPYC).", "r²SCAN single point with band energies, 2 runs (68 atoms, 20 k-points): 21 s (bands at 51 k-points) and 25 s (bands at 82 k-points) on 16 vCPUs.", "r²SCAN+SOC single point with band energies (68 atoms, 20 k-points, with a search for the band edges over many further k-points): 16 s on 16 vCPUs (AMD EPYC).", "Together these used 45 vCPU-minutes.", "Of these, the runs added for a study of the band edges with spin–orbit coupling (methods run: r²SCAN, r²SCAN+SOC) used 23 vCPU-minutes.", "A calculation may also rest on runs that weren't added for it."]}}